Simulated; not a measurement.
{"formula": "Pr2Co14Al3", "space_group": "R-3m", "property": "magnetic moments under pressure", "method": {"name": "r²SCAN, from cells of slightly less and more volume with the shape and atoms relaxed, at 0 K", "program": "our DFT code", "known_error": "In our tests of r²SCAN on three strongly magnetic metals, the net moment's fall with pressure was within 12% of the measured one in two of them, but three times too small in YFe₂, and in 29 crystals whose d ln m/d ln V was 1 or more, another meta-GGA found no magnetic order in half, and typically differed by a factor of two in the rest; none of those tests used our PAW files with 4f in the core."}, "notes": ["The remaining notes are on the crystal's structure and ground state.", "Pr is calculated as trivalent, with its 4f electrons held in the core, so their moment and levels are left out. Its PAW file is pslibrary's, regenerated with an added f projector that was set by agreement with VASP.", "r²SCAN puts the magnetic metals Cr, Fe and Co too low in energy beside many of their compounds, so one that has been made can seem unstable, most of all where that element is among its competing phases.", "r²SCAN can give a metal moments that are too large, or that the real one lacks, and can choose the wrong order."], "caution": "Some of these results are doubtful; see the notes after them.", "structure": {"cell": {"a": 8.445, "c": 12.486}, "sites": [["Pr", "6c", 0, 0, 0.3395], ["Co", "6c", 0, 0, 0.0892], ["Co", "18f", 0.2878, 0, 0], ["Co", "18h", 0.164, 0.836, 0.4971], ["Al", "9d", 0.5, 0, 0.5]], "relaxed_in": "r²SCAN", "starting_structure": "a calculated one from the Materials Project"}, "values": {"log_moment_slope_with_log_volume": 0.78, "hydrostatic_bulk_modulus_GPa": 118}, "ground_state": {"method": "r²SCAN", "program": "our DFT code", "energy_above_hull_meV_per_atom": 123, "magnetic_order_without_4f_moments": "ferromagnetic"}, "notes_on_the_results": {"notes": ["With 2% less and more volume (steps of 0.02 in ln V), and the shape and atoms relaxed, in the same magnetic order, the pressure changes by +2.44 and −2.26 GPa, which is a bulk modulus of 118 GPa. Each 1% of volume changes a by 0.33% and c by 0.34%.", "The integral of the spin density's size, which is 1.49 μB per atom, changes by −1.62% when squeezed and by +1.49% when stretched, so d ln m/d ln V is 0.78. The net moment changes by −0.447 and +0.421 μB per formula unit.", "Its elastic constants didn't settle whether the structure is mechanically stable, and these results are for it with its symmetry kept."]}, "run_times": {"this_property": ["Our DFT code, r²SCAN relaxation in a fixed cell, 5 runs (19 atoms, 400 k-points, spin-polarised): from 61 s to 3.2 min (both of those: 5 steps) on 16 vCPUs, summing to 8.4 min."]}}